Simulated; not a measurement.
{"formula": "Na2S2O7", "space_group": "P-1", "property": "band gap under pressure", "method": {"name": "r²SCAN, from cells of slightly less and more volume with the shape and atoms relaxed, at 0 K", "program": "dft", "known_error": "In our tests of r²SCAN on nine mostly stiff crystals without moments, the gap's dE/d ln V was on average 1.0 eV from the measured one and its dE/dP 7 meV per GPa, though a soft crystal's error per GPa can be many times that."}, "notes": ["The remaining notes are on the crystal's structure and ground state.", "The gap in r²SCAN is typically 20 to 30% too narrow, by our tests."], "values": {"gap_slope_with_pressure_meV_per_GPa": 99.2, "gap_slope_with_log_volume_eV": -3.09, "least_direct_gap_slope_with_log_volume_eV": -3.59, "hydrostatic_bulk_modulus_GPa": 31.1}, "structure": {"cell": {"a": 6.751, "b": 6.818, "c": 6.861, "alpha": 83.57, "beta": 62.97, "gamma": 83.66}, "sites": [["Na", "2i", 0.1184, 0.1655, 0.255], ["Na", "2i", 0.2712, 0.3616, 0.6749], ["S", "2i", 0.2336, 0.6596, 0.2501], ["S", "2i", 0.3581, 0.8587, 0.8134], ["O", "2i", 0.0845, 0.8291, 0.35], ["O", "2i", 0.1161, 0.5101, 0.2172], ["O", "2i", 0.2061, 0.74, 0.7912], ["O", "2i", 0.2645, 0.0526, 0.8917], ["O", "2i", 0.3777, 0.5842, 0.3492], ["O", "2i", 0.4159, 0.739, 0.0096], ["O", "2i", 0.4183, 0.1437, 0.3639]], "relaxed_in": "r²SCAN", "starting_structure": "a measured one from the Crystallography Open Database"}, "ground_state": {"method": "r²SCAN", "program": "dft", "energy_above_hull_meV_per_atom": 0, "band_gap_eV": 6.15, "magnetic_order": "none"}, "notes_on_the_results": {"notes": ["With 2% less and more volume (steps of 0.02 in ln V), and the shape and atoms relaxed, the pressure changes by +0.67 and −0.58 GPa, which is a bulk modulus of 31.1 GPa. Each 1% of volume changes a by 0.24%, b by 0.35% and c by 0.39%, and the angles too.", "The r²SCAN gap changes by +62 meV when squeezed and by −61 meV when stretched, so dE/d ln V is −3.09 eV and dE/dP is 99.2 meV per GPa.", "The least direct gap changes by +72 meV when squeezed and by −72 meV when stretched, so its dE/d ln V is −3.59 eV and its dE/dP is 115.2 meV per GPa."]}, "run_times": {"this_property": ["r²SCAN relaxation in a fixed cell, 11 runs (22 atoms, 168 k-points): from 18 s (2 steps) to 79 s (7 steps) on 16 vCPUs (AMD EPYC), summing to 7.6 min.", "r²SCAN single point with band energies, 3 runs (22 atoms, 36 k-points, bands at 69 k-points): 10 to 12 s each on 16 vCPUs (AMD EPYC), summing to 33 s.", "Together these used 2.2 vCPU-hours."]}}